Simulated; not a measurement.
{"formula": "Pd4Cu3Ag2", "space_group": "C2/m", "property": "plasma frequency and Fermi velocity", "method": {"name": "r²SCAN", "program": "The DFT code and BoltzTraP2 26.3.1", "known_error": "In our tests on 28 metals, its plasma frequencies missed the measured ones by 13% in the median and were mostly too high, most of all in the magnets Fe and FeSn, at 1.7 and 2.6 times the measured."}, "notes": ["BoltzTraP2 interpolated the bands from 9419 irreducible k-points. The sums over the Fermi surface are at 300 K, without spin–orbit coupling. The plasma frequency is Drude's, unscreened. All electrons are taken to have one mean free path λ, which isn't calculated. Correlations that make electrons heavier are left out."], "values": {"plasma_frequency_eV": 5.57, "rms_fermi_velocity_1e5_m_per_s": 6.13, "resistivity_times_mean_free_path_1e-16_ohm_m2": 11.7, "lowest_plasma_frequency_eV": 5.26, "highest_plasma_frequency_eV": 6.04, "resistivity_times_mean_free_path_along_best_axis_1e-16_ohm_m2": 10.8, "resistivity_times_mean_free_path_along_worst_axis_1e-16_ohm_m2": 12.9}, "structure": {"cell": {"a": 8.565, "b": 3.945, "c": 8.095, "beta": 109.24}, "sites": [["Pd", "4i", 0.0181, 0, 0.3432], ["Pd", "4i", 0.3393, 0, 0.1125], ["Cu", "2a", 0, 0, 0], ["Cu", "4i", 0.3436, 0, 0.4426], ["Ag", "4i", 0.3218, 0, 0.7682]], "relaxed_in": "r²SCAN", "starting_structure": "a calculated one from the Alexandria database"}, "ground_state": {"method": "r²SCAN", "program": "dft", "energy_above_hull_meV_per_atom": 57, "magnetic_order": "none"}, "notes_on_the_results": {"notes": ["The plasma frequency is 6.04 eV at 6° from [10−1], 5.38 along b and 5.26 at 10° from [101], with a root mean square of 5.57. On their own k-mesh, these sums have 0.45 states per eV and atom at the Fermi level.", "The resistivity times λ is 10.8 × 10⁻¹⁶ Ω m² at 16° from [10−1], 11.7 along b and 12.9 at 13° from [101], with a harmonic mean of 11.7."]}, "run_times": {"this_property": ["r²SCAN single point with band energies, 22 runs (9 atoms, 400 k-points): from 13 s (bands at 164 k-points) to 38 s (bands at 607 k-points) on 16 vCPUs, summing to 7.3 min.", "BoltzTraP2, band interpolation and Boltzmann transport, 3 runs (9 atoms, 6 bands): from 14 s (448 irreducible k-points) to 20 s (1,214 irreducible k-points) on 4 vCPUs, summing to 54 s.", "BoltzTraP2, band interpolation and Boltzmann transport, 2 runs (9 atoms, 6 bands): 47 s (3,494 irreducible k-points) and 4.2 min (9,419 irreducible k-points) on 32 vCPUs (AMD EPYC).", "Together these used 4.7 vCPU-hours."]}}